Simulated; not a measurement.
{"formula": "Tl3TaS4", "space_group": "I-43m", "property": "relaxed structure and ground state", "method": {"name": "OFR2", "program": "VASP 6.6.1", "in_general": "The crystal is relaxed with density functional theory in VASP, a plane-wave PAW code, using OFR2, a meta-GGA functional that takes the density's Laplacian in place of the orbitals' kinetic energy, with spin. DFT starts from a learned potential's guess (PET-MAD or PET-OMat) where that lies near the starting structure, and from the starting structure too where the guess goes far. A few collinear magnetic orders are tried wherever a moment survives, and the relaxation keeps the starting symmetry unless such an order lowers it. All this is at 0 K, for perfectly ordered crystals, without zero-point energy, spin–orbit coupling, a Hubbard U or long-range dispersion forces. VASP gives the energies, forces and stresses, and our own optimiser moves the atoms and the cell, with the stress corrected for the finite cutoff. In our tests 14 of 17 magnets with up to four atoms gave a result, for 4 to 38 core-hours each, and most larger ones hadn't after three hours on 16 CPUs. Its stress missed its energy's slope by enough to move the volumes of elemental H, Mn and Fe by 4 to 5%, and its forces on Zr were noisy by up to 0.08 eV/Å. Two elements that it doesn't take here converged in it to energies that seem too low by over 0.1 eV per atom, and a compound could do the same.", "caveats": ["Spin–orbit coupling, which is left out, may narrow this gap. In our tests on 202 insulators with thallium, pooled over methods from PBE and r²SCAN to hybrids and G₀W₀, it took 0.15 eV off the gap in the median, and up to 1.0.", "In our tests this functional took one or more elements, which it isn't run on, to energies that seem too low by over 0.1 eV per atom. A compound could do the same."]}, "structure": {"cell": {"a": 7.639}, "sites": [["Tl", "6b", 0, 0.5, 0.5], ["Ta", "2a", 0, 0, 0], ["S", "8c", 0.172, 0.172, 0.172]], "relaxed_in": "OFR2", "starting_structure": "a measured one from the Crystallography Open Database", "before_relaxation": {"space_group": "I-43m", "cell": {"a": 7.67}, "sites": [["Tl", "6b", 0, 0.5, 0.5], ["Ta", "2a", 0, 0, 0], ["S", "8c", 0.18, 0.18, 0.18]]}}, "values": {"volume_Å3_per_atom": 27.86, "density_g_per_cm3": 6.87, "formation_energy_eV_per_atom": -0.724, "band_gap_eV": 2.57, "least_direct_gap_eV": 2.63, "magnetic_order": "none"}, "measured": ["Measured at an unlisted temperature: a = 7.670 Å (Crevecoeur, Acta Crystallographica 17, 757, 1964; COD 2310548). The relaxed volume is 1.2% smaller. In the measured cell, the relaxed fractional coordinates put every atom within 0.11 Å of its measured place. One Ta atom's 4 nearest S in the measured crystal lie at a mean of 2.39 Å, and in the relaxed one the same atoms lie at a mean of 2.28 Å. Either the calculation or the measurement may be at fault, since published coordinates are often much less sure than the cell."], "notes_on_the_results": {"notes": ["Relaxed Tl₃TaS₄: space group I-43m, 8 atoms in the primitive cell, 27.86 Å³ per atom, 6.87 g/cm³", "Neighbours: Tl has 4 S at 3.12 Å [TlS₄, with angles of 73 and 130°]. Ta has 4 S at 2.28 Å [TaS₄ tetrahedron]. S has 1 Ta at 2.28 Å and 3 Tl at 3.12 Å. The shortest Tl–Tl distance is 3.82 Å and Tl–Ta 3.82 Å.", "Formation energy: −0.724 eV per atom, from hcp Tl (space group P6_3/mmc), bcc Ta (space group Im-3m) and orthorhombic S₈ (space group Fddd).", "Magnetism: no moments survive from a start with parallel spins.", "Band gap (OFR2): 2.57 eV, indirect, from N to H. The least direct gap is 2.63 eV, at N. Spin–orbit coupling, which is left out, may narrow this gap. In our tests on 202 insulators with thallium, pooled over methods from PBE and r²SCAN to hybrids and G₀W₀, it took 0.15 eV off the gap in the median, and up to 1.0."]}, "run_times": {"this_calculation": ["VASP, OFR2 single point (8 atoms, 3×3×3 k-mesh, spin-polarised, light settings): 1.8 min on 4 vCPUs (AMD EPYC).", "The learned potential PET-OMat, finite-difference Hessian to precondition DFT's relaxation, 2 runs (8 atoms): 10 to 13 s each on 4 vCPUs (AMD EPYC).", "VASP, OFR2 relaxation (8 atoms, 3×3×3 k-mesh, 4 steps): 4.7 min on 4 vCPUs (AMD EPYC).", "VASP, OFR2 relaxation (8 atoms, 5×5×5 k-mesh, 3 steps): 2.8 min on 16 vCPUs (AMD EPYC).", "VASP, OFR2 single point with band energies (8 atoms, 4×4×4 k-mesh, bands at 71 k-points): 5.5 min on 4 vCPUs (AMD EPYC).", "Together these used 93 vCPU-minutes."]}}